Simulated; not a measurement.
{"formula": "Ag2CuAsO4", "space_group": "P1", "property": "surface energy and band edges", "of": {"face": "(1 1 2)", "terminations": ["O, with O at 0.14 Å and O at 0.40 Å beneath it as cut", "O, with Ag2As at 1.73 Å beneath it as cut"]}, "method": {"name": "r²SCAN on a slab", "program": "dft"}, "notes": ["The cut parts a slightly buckled plane of atoms, and a face that ends in the whole plane can have very different values.", "The slab's two sides differ, so its energy and stress are their means, and any pair of numbers is in the order of the terminations.", "The slab is bare and stoichiometric. A learned potential (PET-OMat) chose its cut.", "The remaining notes are on the crystal's structure and ground state.", "r²SCAN binds monovalent Cu in oxides too weakly against divalent Cu and the metal, by about 0.1 eV for each Cu atom in our test against measurement. So it makes Cu₂O unstable against CuO and Cu, though the real one is stable.", "r²SCAN puts Cu's and Ag's filled d levels too high, so such a compound's gap is typically 0.8 to 1.5 eV too narrow, and can close."], "caution": "Some of these results are doubtful; see the notes after them.", "structure": {"cell": {"a": 4.998, "b": 5.058, "c": 5.294, "alpha": 63.7, "beta": 64.95, "gamma": 85.22}, "sites": [["Ag", "1a", 0, 0, 0], ["Ag", "1a", 0.1661, 0.7502, 0.5344], ["Cu", "1a", 0.3814, 0.6061, 0.9755], ["As", "1a", 0.7407, 0.3126, 0.4837], ["O", "1a", 0.0924, 0.2628, 0.2618], ["O", "1a", 0.5272, 0.9908, 0.6308], ["O", "1a", 0.6147, 0.5976, 0.2576], ["O", "1a", 0.753, 0.3794, 0.7667]], "relaxed_in": "r²SCAN", "starting_structure": "a calculated one from the Alexandria database", "slab": {"atoms": 48, "thickness_A": 15.7, "surface_cell": {"a": 6.06, "b": 6.81, "gamma": 90.1}}}, "values": {"mean_surface_energy_J_per_m2": null, "ionisation_energy_eV": null, "electron_affinity_eV": null}, "ground_state": {"method": "r²SCAN", "program": "dft", "energy_above_hull_meV_per_atom": 71, "magnetic_order": "none"}, "notes_on_the_results": {"notes": ["As cut, the slab seems to have an electric field inside, from a polar cut or from charge that passes between its sides, and it wasn't relaxed. Another termination of this face needn't have one. Such a field tilts a slab's levels, and makes its energy depend on its thickness. So its figures are unreliable, and none is given as a value.", "The cut breaks 9.7 Ag–O (2.35 to 2.59 Å) and 4.9 Cu–O (2.24 Å) bonds per nm², besides 4.9 Ag–Ag (2.99 to 3.04 Å) and 2.4 Ag–Cu (2.76 Å) contacts, for the two new faces together."], "on_the_method": {"known_error": "None applies, since it gives no value."}}, "run_times": {"this_property": ["The learned potential PET-OMat, first guess at the structure, which DFT may not use (8 atoms): 10 s on 4 vCPUs (Intel Xeon).", "The learned potential PET-OMat, screening and relaxations of candidate slabs, 3 runs (at most 128 atoms): from 89 s (1 face) to 8.6 min (12 faces) on 16 vCPUs (Intel Xeon), summing to 12 min.", "r²SCAN single point, 3 runs: from 60 s (16 atoms, 195 k-points) to 3.1 min (48 atoms, 25 k-points, cell with vacuum) on 4 vCPUs, summing to 7.0 min.", "r²SCAN single point (48 atoms, 72 k-points, cell with vacuum): 7 s on one H100 GPU.", "r²SCAN single point, 23 runs: from 16 s (16 atoms, 192 k-points) to 6.0 min (48 atoms, 70 k-points, cell with vacuum) on 16 vCPUs, summing to 65 min.", "r²SCAN single point, 3 runs: from 27 s (8 atoms, 325 k-points) to 2.9 min (16 atoms, 900 k-points) on 4 vCPUs (Intel Xeon), summing to 3.9 min.", "r²SCAN single point (64 atoms, 36 k-points, cell with vacuum): 8 s on one H100 GPU.", "r²SCAN single point (48 atoms, 20 k-points, cell with vacuum): 44 s on 16 vCPUs (AMD EPYC).", "r²SCAN relaxation in a fixed cell, 2 runs (cell with vacuum): 6 s (48 atoms, 12 k-points, 7 steps) and 9 s (64 atoms, 8 k-points, 12 steps) on one H100 GPU.", "r²SCAN relaxation in a fixed cell (64 atoms, 18 k-points, cell with vacuum, 6 steps): 4.7 min on 16 vCPUs (AMD EPYC).", "r²SCAN relaxation in a fixed cell, 9 runs (cell with vacuum): from 55 s (48 atoms, 15 k-points, 6 steps) to 7.4 min (96 atoms, 18 k-points, 9 steps) on 16 vCPUs (AMD EPYC), summing to 27 min.", "r²SCAN single point with band energies, 3 runs (cell with vacuum): from 6.6 min (96 atoms, 36 k-points, bands at 17 k-points) to 7.7 min (80 atoms, 64 k-points, bands at 20 k-points) on 16 vCPUs (AMD EPYC), summing to 22 min.", "r²SCAN single point with band energies, 2 runs (8 atoms, bands at 1 k-point): 9 s (150 k-points) and 21 s (180 k-points) on 4 vCPUs (AMD EPYC).", "HSE06 single point with band energies (8 atoms, 150 k-points, bands at 2 k-points): 25 s on 16 vCPUs (AMD EPYC).", "HSE06 single point, 4 runs (cell with vacuum): from 2.5 min (48 atoms, 9 k-points) to 15 min (64 atoms, 8 k-points) on 16 vCPUs (AMD EPYC), summing to 26 min.", "Together these used 43 vCPU-hours and 30 s of an H100.", "These runs were for 5 cuts of its faces together."]}}